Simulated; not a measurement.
{"series": "Exchange of hydroxide, oxide or water for H₄SiO₄, to give Nb(V) with 1 × silicate, at a net charge of q", "what_changes": "the net charge q, by protons", "about": "These values are gathered from the members' own records, and the series may have further members that aren't given here. A pair of members is compared in the methods that have both. The methods disagree on it if two put it in opposite orders, each by more than any stated margin, and it's otherwise too close to tell if one is within that margin. Signs are counted likewise. A percentage is null where the mean size is within the margin. Agreement between methods doesn't show that they're right.", "quantities": [{"quantity": "log₁₀ K of exchange, with 12 outer waters", "methods_and_checks": ["Single points in def2-TZVPD and SMD water, with any CCSD(T) in a local approximation (DLPNO) and near its basis limit, on B3LYP-D4's structures and vibrations of the lowest forms that a learned potential proposed, at 25 °C. Any CCSD(T) has ωB97M-V's outer waters. All methods share their arrangements, which scatter by about 6 kJ/mol a solute, so small differences between members may be chance. We found too few measured constants of this sort to check it. As a rough guide, this is the check of our binding constants. Against 553 binding constants that were measured, or follow from measured constants, ωB97M-V's values with 12 outer waters were 2.5 powers of ten off on average (50% of their mean size), with a mean error of +1.8.", "The local approximation can err more for a metal's oxo ions than for other species. On seven such reactions it was within 0.04 eV of canonical CCSD(T) for four, and off by 1.0, 2.2 and 2.3 powers of ten for the rest, the last being for HMnO₄'s pKa with no outer waters, which it puts at −2.0 against the canonical −4.3 (about 50% off)."], "members": [{"member": "q = 0", "note": "[NbO(OH)₃(H₂O)₂] + H₄SiO₄ ⇌ [NbO(H₃SiO₄)(OH)₂(H₂O)₂] + H₂O.", "ωB97M-V": 2.7, "PBE0-D3(BJ)": 2.8, "r²SCAN-D4": 1.3, "CCSD(T)": 2.9}, {"member": "q = −1", "note": "[NbO(OH)₄(H₂O)]⁻ + H₄SiO₄ ⇌ [NbO(H₃SiO₄)(OH)₃(H₂O)]⁻ + H₂O.", "ωB97M-V": 1.8, "PBE0-D3(BJ)": 2.2, "r²SCAN-D4": 0.7, "CCSD(T)": 2.1}], "agreement": {"margin": 0.5, "all methods": {"on_each_member's_sign": {"agree": 2, "disagree": 0}, "on_each_pair's_order": {"agree": 1, "disagree": 0}}, "PBE0-D3(BJ) against ωB97M-V": {"on_each_member's_sign": {"agree": 2, "disagree": 0}, "on_each_pair's_order": {"agree": 1, "disagree": 0}, "mean_difference": 0.25, "mean_absolute_difference_as_percent_of_the_mean_size": 11.1, "mean_absolute_difference_in_changes_between_members_as_percent_of_their_mean_size": 33.3}, "r²SCAN-D4 against ωB97M-V": {"on_each_member's_sign": {"agree": 2, "disagree": 0}, "on_each_pair's_order": {"agree": 1, "disagree": 0}, "mean_difference": -1.25, "mean_absolute_difference_as_percent_of_the_mean_size": 55.6, "mean_absolute_difference_in_changes_between_members_as_percent_of_their_mean_size": 33.3}, "CCSD(T) against ωB97M-V": {"on_each_member's_sign": {"agree": 2, "disagree": 0}, "on_each_pair's_order": {"agree": 1, "disagree": 0}, "mean_difference": 0.25, "mean_absolute_difference_as_percent_of_the_mean_size": 11.1, "mean_absolute_difference_in_changes_between_members_as_percent_of_their_mean_size": 11.1}}}, {"quantity": "log₁₀ K of exchange, with no outer waters", "methods_and_checks": ["Single points in def2-TZVPD and SMD water, with any CCSD(T) in a local approximation (DLPNO) and near its basis limit, on B3LYP-D4's structures and vibrations of the lowest forms that a learned potential proposed, at 25 °C. Each species' form was chosen by ωB97M-V, allowing for outer waters, and so needn't be its lowest without them, or in another method. We found too few measured constants of this sort to check it. As a rough guide, this is the check of our binding constants. Against 553 binding constants that were measured, or follow from measured constants, ωB97M-V's values with no outer waters were 9.3 powers of ten off on average (185% of their mean size), with a mean error of +9.3.", "The local approximation can err more for a metal's oxo ions than for other species. On seven such reactions it was within 0.04 eV of canonical CCSD(T) for four, and off by 1.0, 2.2 and 2.3 powers of ten for the rest, the last being for HMnO₄'s pKa with no outer waters, which it puts at −2.0 against the canonical −4.3 (about 50% off)."], "members": [{"member": "q = 0", "note": "[NbO(OH)₃(H₂O)₂] + H₄SiO₄ ⇌ [NbO(H₃SiO₄)(OH)₂(H₂O)₂] + H₂O.", "ωB97M-V": 2.9, "PBE0-D3(BJ)": 3.2, "r²SCAN-D4": 2.8, "LC-ωPBE-D3(BJ)": 3.3, "CCSD(T)": 3.0}, {"member": "q = −1", "note": "[NbO(OH)₄(H₂O)]⁻ + H₄SiO₄ ⇌ [NbO(H₃SiO₄)(OH)₃(H₂O)]⁻ + H₂O.", "ωB97M-V": 4.4, "PBE0-D3(BJ)": 4.6, "r²SCAN-D4": 4.4, "LC-ωPBE-D3(BJ)": 4.7, "CCSD(T)": 4.8}], "agreement": {"margin": 0.5, "all methods": {"on_each_member's_sign": {"agree": 2, "disagree": 0}, "on_each_pair's_order": {"agree": 1, "disagree": 0}}, "PBE0-D3(BJ) against ωB97M-V": {"on_each_member's_sign": {"agree": 2, "disagree": 0}, "on_each_pair's_order": {"agree": 1, "disagree": 0}, "mean_difference": 0.25, "mean_absolute_difference_as_percent_of_the_mean_size": 6.8, "mean_absolute_difference_in_changes_between_members_as_percent_of_their_mean_size": 6.7}, "r²SCAN-D4 against ωB97M-V": {"on_each_member's_sign": {"agree": 2, "disagree": 0}, "on_each_pair's_order": {"agree": 1, "disagree": 0}, "mean_difference": -0.05, "mean_absolute_difference_as_percent_of_the_mean_size": 1.4, "mean_absolute_difference_in_changes_between_members_as_percent_of_their_mean_size": 6.7}, "LC-ωPBE-D3(BJ) against ωB97M-V": {"on_each_member's_sign": {"agree": 2, "disagree": 0}, "on_each_pair's_order": {"agree": 1, "disagree": 0}, "mean_difference": 0.35, "mean_absolute_difference_as_percent_of_the_mean_size": 9.6, "mean_absolute_difference_in_changes_between_members_as_percent_of_their_mean_size": 6.7}, "CCSD(T) against ωB97M-V": {"on_each_member's_sign": {"agree": 2, "disagree": 0}, "on_each_pair's_order": {"agree": 1, "disagree": 0}, "mean_difference": 0.25, "mean_absolute_difference_as_percent_of_the_mean_size": 6.8, "mean_absolute_difference_in_changes_between_members_as_percent_of_their_mean_size": 20.0}}}, {"quantity": "the product's shortest bond from the centre to that ligand, in Å", "methods_and_checks": ["B3LYP-D4 in C-PCM water, with no outer waters. Each species' form was chosen by ωB97M-V, allowing for outer waters, and so needn't be its lowest without them, or in another method."], "members": [{"member": "q = 0", "note": "In [NbO(H₃SiO₄)(OH)₂(H₂O)₂].", "B3LYP-D4": 2.007}, {"member": "q = −1", "note": "In [NbO(H₃SiO₄)(OH)₃(H₂O)]⁻.", "B3LYP-D4": 2.025}]}]}